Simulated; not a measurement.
{"formula": "CuAuS", "space_group": "Cmcm", "property": "electronic permittivity and Born charges", "method": {"name": "HSE06 perturbation theory, with the ions held, on the structure from r²SCAN", "program": "dft", "known_error": "In our tests of HSE06 on 19 crystals without moments, the electronic permittivity was typically 2% from the measured one, and at worst 35% too low."}, "notes": ["The indices and the reflectance, at normal incidence, hold well below the gap and above the vibrations, and the polarisability is by Clausius and Mossotti's relation. A single permittivity is a mean over directions, and the single index and the reflectance follow from the mean electronic permittivity. The principal indices are listed lowest first, and the birefringence is their spread.", "Tensors have x along a and y in the plane of a and b, and a Born tensor is that of the atom at its site's listed position, with a row for each direction of the field.", "The structure's stability wasn't tested in HSE06.", "The values leave out spin–orbit coupling.", "The remaining notes are on the crystal's structure and ground state.", "r²SCAN puts Cu's and Ag's filled d levels too high, so such a compound's gap is typically 0.6 to 1.1 eV too narrow, and can close."], "caution": "Some of these results are doubtful; see the notes after them.", "values": {"electronic_permittivity": 7.93, "refractive_index": 2.82, "principal_refractive_indices": [2.369, 2.958, 3.071], "birefringence": 0.702, "reflectance_below_the_gap": 0.226, "electronic_polarisability_Å3_per_formula_unit": 10.3, "electronic_permittivity_tensor": [[5.61, 0, 0], [0, 9.43, 0], [0, 0, 8.75]], "born_charges_e": [{"site": "Cu", "mean": 1.07, "tensor": [[0.57, 0, 0], [0, 1.48, 0], [0, 0, 1.16]]}, {"site": "Au", "mean": 0.25, "tensor": [[-0.18, 0, 0], [0, 0.32, -0.93], [0, -0.88, 0.63]]}, {"site": "S", "mean": -1.33, "tensor": [[-0.39, 0, 0], [0, -1.8, 0], [0, 0, -1.79]]}]}, "structure": {"cell": {"a": 4.121, "b": 8.576, "c": 6.991}, "sites": [["Cu", "4c", 0, 0.2377, 0.25], ["Au", "4a", 0, 0, 0], ["S", "4c", 0, 0.8218, 0.25]], "relaxed_in": "r²SCAN", "starting_structure": "a calculated one from the Alexandria database"}, "ground_state": {"method": "r²SCAN", "program": "dft", "energy_above_hull_meV_per_atom": 40, "magnetic_order": "none"}, "notes_on_the_results": {"notes": ["Where the gap without exact exchange is narrow or closed, as it is here, HSE06's electronic permittivity can be far off."]}, "run_times": {"this_property": ["HSE06 single point (6 atoms, 72 k-points): 7 s on 16 vCPUs (AMD EPYC).", "HSE06 DFPT permittivity and Born charges with their ground state (6 atoms, 72 k-points, 384-point k-mesh for the field's response in a reduced basis, 2,112-point k-mesh for the sum of the electric susceptibility, 18-point k-mesh for the exact exchange in that response): 14 min on 32 vCPUs (AMD EPYC).", "Together these used 7.6 vCPU-hours."]}}